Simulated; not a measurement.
{"formula": "C4H6ON2S2", "space_group": "P-1", "property": "electric field gradients and quadrupole couplings", "method": {"name": "r²SCAN+rVV10", "program": "dft", "known_error": "In our tests on 74 crystals, 83 quadrupole couplings of various elements lay typically 10% from the measured ones, and within 25% four times in five, though small ones can be far off."}, "notes": ["The gradients are for atoms at rest. Vzz is the tensor's principal value of largest size. A coupling is the size of eQVzz/h, for the isotope's tabulated quadrupole moment Q (Stone, IAEA, INDC(NDS)-0833, 2021). A site's number counts its element's sites in the structure's order.", "Our tests had no ²H, and no ¹⁴N in a molecule. Where water or a CH₃, NH₃ or NH₄ group turns, a measured coupling is an average, and can be far smaller.", "The remaining notes are on the crystal's structure and ground state.", "In a crystal of molecules, the gap in r²SCAN+rVV10 was typically 35 to 45% narrower than by G₀W₀ in our tests."], "caution": "Some of these results are doubtful; see the notes after them.", "values": {"sites": {"C1": {"Vzz_1e21_V_per_m2": -0.96, "asymmetry": 0.23}, "C2": {"Vzz_1e21_V_per_m2": -1.74, "asymmetry": 0.51}, "C3": {"Vzz_1e21_V_per_m2": 5.56, "asymmetry": 0.08}, "C4": {"Vzz_1e21_V_per_m2": 0.77, "asymmetry": 0.36}, "H1": {"Vzz_1e21_V_per_m2": 2.64, "asymmetry": 0.09, "isotope": "2H", "quadrupole_coupling_size_MHz": 0.183, "highest_NQR_line_MHz": 0.141}, "H2": {"Vzz_1e21_V_per_m2": 2.62, "asymmetry": 0.08, "isotope": "2H", "quadrupole_coupling_size_MHz": 0.181, "highest_NQR_line_MHz": 0.14}, "H3": {"Vzz_1e21_V_per_m2": 2.68, "asymmetry": 0.21, "isotope": "2H", "quadrupole_coupling_size_MHz": 0.185, "highest_NQR_line_MHz": 0.149}, "H4": {"Vzz_1e21_V_per_m2": 2.73, "asymmetry": 0.04, "isotope": "2H", "quadrupole_coupling_size_MHz": 0.188, "highest_NQR_line_MHz": 0.143}, "H5": {"Vzz_1e21_V_per_m2": 2.81, "asymmetry": 0.03, "isotope": "2H", "quadrupole_coupling_size_MHz": 0.194, "highest_NQR_line_MHz": 0.147}, "H6": {"Vzz_1e21_V_per_m2": 2.83, "asymmetry": 0.04, "isotope": "2H", "quadrupole_coupling_size_MHz": 0.196, "highest_NQR_line_MHz": 0.149}, "O": {"Vzz_1e21_V_per_m2": 16.5, "asymmetry": 0.62, "isotope": "17O", "quadrupole_coupling_size_MHz": 10.2, "highest_NQR_line_MHz": 2.89}, "N1": {"Vzz_1e21_V_per_m2": 8.48, "asymmetry": 0.74, "Vzz_axis": "at 51° to its shortest bond (to C)", "isotope": "14N", "quadrupole_coupling_size_MHz": 4.19, "highest_NQR_line_MHz": 3.92}, "N2": {"Vzz_1e21_V_per_m2": -7.26, "asymmetry": 0.87, "Vzz_axis": "at 90° to the line to its nearest atom, an H", "isotope": "14N", "quadrupole_coupling_size_MHz": 3.59, "highest_NQR_line_MHz": 3.47}, "S1": {"Vzz_1e21_V_per_m2": 17.6, "asymmetry": 0.84, "isotope": "33S", "quadrupole_coupling_size_MHz": 29.5, "highest_NQR_line_MHz": 16.4}, "S2": {"Vzz_1e21_V_per_m2": 21.0, "asymmetry": 0.43, "isotope": "33S", "quadrupole_coupling_size_MHz": 35.2, "highest_NQR_line_MHz": 18.2}}}, "structure": {"cell": {"a": 5.78, "b": 8.06, "c": 8.756, "alpha": 115.68, "beta": 92.79, "gamma": 110.54}, "sites": [["C", "2i", 0.0814, 0.4597, 0.2566], ["C", "2i", 0.1675, 0.3584, 0.7669], ["C", "2i", 0.2137, 0.199, 0.1993], ["C", "2i", 0.3985, 0.1605, 0.2911], ["H", "2i", 0.0172, 0.0989, 0.1802], ["H", "2i", 0.2475, 0.186, 0.0737], ["H", "2i", 0.3767, 0.6158, 1.0051], ["H", "2i", 0.3576, 0.1727, 0.4151], ["H", "2i", 0.3811, 0.0073, 0.2078], ["H", "2i", 0.4064, 0.7337, 0.6851], ["O", "2i", 0.2454, 0.4068, 0.3108], ["N", "2i", 0.095, 0.652, 0.8873], ["N", "2i", 0.2298, 0.546, 0.896], ["S", "2i", 0.0918, 0.7001, 0.3875], ["S", "2i", 0.3065, 0.2037, 0.7523]], "relaxed_in": "r²SCAN+rVV10", "starting_structure": "a measured one from the Crystallography Open Database"}, "ground_state": {"method": "r²SCAN+rVV10", "program": "dft", "energy_above_hull_meV_per_atom": 267, "magnetic_order": "none"}, "notes_on_the_results": {"notes": ["By Löwdin's projections, N1's p orbital along the axis of Vzz holds 0.99 electrons, and the two across it 1.41 each on average; N2's p orbital along the axis of Vzz holds 1.51 electrons, and the two across it 1.18 each on average. These counts move charge from anions to cations, so they compare only between sites with like neighbours, and to about 0.03 electron. In our tests such counts followed large changes of a gradient, but not always those of about 10%.", "Where the asymmetry is near 1, Vzz's sign and axis say little.", "The remaining notes are on the crystal's structure and ground state.", "Its volume ends 7% smaller than in the measured structure from which it began. The calculation leaves out thermal and zero-point expansion."]}, "run_times": {"this_property": ["r²SCAN+rVV10 single point with electric field gradients (30 atoms, 150 k-points): 12 s on 16 vCPUs (AMD EPYC).", "r²SCAN+rVV10 single point (30 atoms, 150 k-points): 24 s on 16 vCPUs (Intel Xeon).", "Together these used 9.6 vCPU-minutes."]}}